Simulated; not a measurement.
{"formula": "Y2SnGe2", "space_group": "P4/mbm", "property": "electric field gradients and quadrupole couplings", "method": {"name": "r²SCAN", "program": "dft", "known_error": "In our tests on 74 crystals, 83 quadrupole couplings of various elements lay typically 10% from the measured ones, and within 25% four times in five, though small ones can be far off."}, "notes": ["The gradients are for atoms at rest. Vzz is the tensor's principal value of largest size. A coupling is the size of eQVzz/h, for the isotope's tabulated quadrupole moment Q (Stone, IAEA, INDC(NDS)-0833, 2021).", "Spin–orbit coupling is left out, which can move the gradients at and beside Sn. In our tests it moved some heavy elements' by next to nothing, and Bi's in Bi₂Se₃ by over half."], "caution": "Some of these results are doubtful; see the notes after them.", "structure": {"cell": {"a": 7.439, "c": 4.201}, "sites": [["Y", "4g", 0.1797, 0.6797, 0], ["Sn", "2b", 0, 0, 0.5], ["Ge", "4h", 0.3801, 0.8801, 0.5]], "relaxed_in": "r²SCAN", "starting_structure": "a calculated one from the Alexandria database"}, "values": {"sites": {"Y": {"Vzz_1e21_V_per_m2": 5.69, "asymmetry": 0.36}, "Sn": {"Vzz_1e21_V_per_m2": -19.1, "asymmetry": 0.0}, "Ge": {"Vzz_1e21_V_per_m2": -10.9, "asymmetry": 0.04, "Vzz_axis": "along c", "isotope": "73Ge", "quadrupole_coupling_size_MHz": 51.5, "highest_NQR_line_MHz": 8.58}}}, "ground_state": {"method": "r²SCAN", "program": "dft", "energy_above_hull_meV_per_atom": 27, "magnetic_order": "none"}, "notes_on_the_results": {"notes": ["By Löwdin's projections, Ge's p orbital along the axis of Vzz holds 1.17 electrons, and the two across it 0.92 each on average. These counts move charge from anions to cations, so they compare only between sites with like neighbours, and to about 0.03 electron. In our tests such counts followed large changes of a gradient, but not always those of about 10%.", "At Y and Sn, a coarser mesh of k-points may change the gradient by up to a quarter, or by 0.04 × 10²¹ V/m² where it is small."]}, "run_times": {"this_property": ["r²SCAN single point with electric field gradients (10 atoms, 1,664 k-points): 16 s on 16 vCPUs (AMD EPYC).", "r²SCAN single point with electric field gradients (10 atoms, 792 k-points): 22 s on 4 vCPUs (AMD EPYC).", "r²SCAN single point (10 atoms, 384 k-points): 30 s on 4 vCPUs (AMD EPYC).", "Together these used 7.7 vCPU-minutes."]}}